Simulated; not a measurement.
{"formula": "SrCuCo2F8", "space_group": "Cmmm", "property": "magnetic ground state among collinear orders", "method": {"name": "r²SCAN+U (U = 2.3 eV on Co)", "program": "dft", "known_error": "On oxides and halides with a U in our tests, it told rightly whether a magnet has a net moment or is an antiferromagnet in 158 of 184, missed measured ordered moments by 0.3 μB on average, and gave an order to 10 of 11 that really have none. Its competing phases and elements may have used any of our builds. Put on one zero, their energies agreed within 0.13 meV per atom in nine of ten, but about one magnetic run in fifty ended in another state."}, "notes": ["The moments are spins alone, and a site's is that within a sphere whose radius is about 0.4 of its atom's shortest bond.", "A label such as F2 counts that element's sites, in the structure's order."], "caution": "Some of these results are doubtful; see the notes after them.", "structure": {"cell": {"a": 6.787, "b": 7.207, "c": 6.594}, "sites": [["Sr", "2a", 0, 0, 0], ["Cu", "2d", 0, 0, 0.5], ["Co", "4l", 0, 0.5, 0.2661], ["F", "4i", 0, 0.3318, 0], ["F", "4j", 0, 0.316, 0.5], ["F", "8o", 0.2013, 0, 0.291]], "relaxed_in": "r²SCAN+U (U = 2.3 eV on Co)", "starting_structure": "a calculated one from the Alexandria database"}, "values": {"magnetic_order": "antiferromagnetic", "kind_of_order_is_decided_in_this_method": true, "net_moment_μB_per_formula_unit": 0.0, "site_moments_μB": {"Cu": [0.77, -0.77], "Co": [2.63, -2.63], "F2": [0.06, -0.06]}, "list_of_orders": [{"order": "the ground state's order (spins opposed in none of the Co–Co pairs at 3.08 Å, all at 3.52 Å, all of the Co–Cu pairs at 3.73 Å, none at 3.92 Å and all of the Cu–Cu pairs at 4.95 Å)", "energy_meV_per_magnetic_atom": -21}, {"order": "spins opposed in none of the Co–Co pairs at 3.08 Å, all at 3.52 Å, all of the Co–Cu pairs at 3.73 Å, all at 3.92 Å and none of the Cu–Cu pairs at 4.95 Å", "energy_meV_per_magnetic_atom": -20}, {"order": "spins opposed in none of the Co–Co pairs at 3.08 Å, none at 3.52 Å, all of the Co–Cu pairs at 3.73 Å, none at 3.92 Å and all of the Cu–Cu pairs at 4.95 Å", "energy_meV_per_magnetic_atom": -18.9}, {"order": "Co opposed to Cu (spins opposed in none of the Co–Co pairs at 3.08 Å, none at 3.52 Å, all of the Co–Cu pairs at 3.73 Å, all at 3.92 Å and none of the Cu–Cu pairs at 4.95 Å)", "energy_meV_per_magnetic_atom": -17.6}, {"order": "spins opposed in all of the Co–Co pairs at 3.08 Å, all at 3.52 Å, half of the Co–Cu pairs at 3.73 Å, half at 3.92 Å and none of the Cu–Cu pairs at 4.95 Å", "energy_meV_per_magnetic_atom": -11.9}, {"order": "parallel spins", "energy_meV_per_magnetic_atom": 0}]}, "ground_state": {"method": "r²SCAN+U", "program": "dft", "energy_above_hull_meV_per_atom": 89}, "notes_on_the_results": {"notes": ["By their coarse meshes of k-points, the list's energies can be several meV off.", "Spins are parallel out to 3.09 Å, and opposed in all of the Co–Co pairs at 3.51 Å and in all of the Co–Cu pairs at 3.73 Å.", "This is the lowest state found from 17 collinear starts. The list's distances and energies, per Cu or Co atom, are from rougher runs with fewer k-points, on the structure relaxed from parallel spins. With the two compared states relaxed and with the full k-points, this state lies 22 meV per Cu or Co atom below parallel spins. The list leaves out further states, from −11.9 up.", "The electrons with a U may settle in several states, and this is the lowest that a search found in this cell.", "The crystal has moments on Cu, which has no U, and in our tests on such compounds the gap in r²SCAN+U was typically a third of HSE06's."]}}